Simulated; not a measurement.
{"formula": "Mg2IrGa", "space_group": "P6_3/mmc", "property": "orbital make-up of the electronic states", "method": {"name": "r²SCAN, with Löwdin's projections of the states", "program": "our DFT code", "known_error": "In our tests on 61 crystals, our DFT code and VASP agreed within 0.05 eV on a centre and 1 point on a share nine times in ten, but another choice of orbitals often changes a share by 10 to 60% of itself, and typically moves a centre by 0.1 eV, or by 0.3 for an early metal's d and 0.7 for a metal's p."}, "notes": ["Our DFT code projects the states on free atoms' orbitals, made orthogonal by Löwdin's method, and our own script averages over energy, so counts and shares are approximate.", "A shell's centre is the mean energy of the middle 80% of its filled states, over all its element's atoms, and its marks are the means around their 10% and 90% points. Its count includes its share of the bonds, so a formally empty shell has one too.", "Energies are from the Fermi level, and states are counted down to −12 eV, or −17 for Ga 4s and Ga 4p. A shell may have gaps between its marks, so its centre is a mean and needn't be a level. Weight in a distant band can pull a mark far out, and the centre too.", "Densities of states are of both spins, and are converged to about 5%, except beside narrow peaks and in dips. Those at the Fermi level are averaged over about 0.1 eV, so beside a steep edge they take in its tail.", "The rest of the states lies in shells that aren't named, such as most elements' outer s, or in no orbital, as between the atoms. Most metals' empty p shells aren't projected on, so their neighbours' counts and shares take in part of that weight.", "These states are calculated without spin–orbit coupling, which would split Ir 5d."], "values": {"filled_shells": {"Ir 5d": {"electrons_per_atom": 8.5, "centre_eV": -2.61, "lower_mark_eV": -4.2, "upper_mark_eV": -1.3}, "Ga 4s": {"electrons_per_atom": 1.4, "centre_eV": -6.84, "lower_mark_eV": -8.7, "upper_mark_eV": -2.5}, "Ga 4p": {"electrons_per_atom": 2.8, "centre_eV": -3.26, "lower_mark_eV": -5.7, "upper_mark_eV": -0.4}}, "states_at_the_fermi_level_per_eV_per_atom": 0.52, "mean_states_per_eV_per_atom_in_ranges_from_the_fermi_level": {"−1.5 to 0 eV": 0.41, "−0.3 to 0 eV": 0.46, "0 to 0.3 eV": 0.53, "0 to 1.5 eV": 0.26}, "shares_at_the_fermi_level_percent": {"Ga 4p": 39, "Ir 5d": 25, "Ga 4s": 3, "the rest": 32}, "states_at_the_fermi_level_per_eV_per_atom_of_its_element": {"Ir 5d": 0.52, "Ga 4s": 0.071, "Ga 4p": 0.81}}, "structure": {"cell": {"a": 4.336, "c": 8.536}, "sites": [["Mg", "4f", "1/3", "2/3", 0.5823], ["Ir", "2c", "1/3", "2/3", 0.25], ["Ga", "2b", 0, 0, 0.25]], "relaxed_in": "r²SCAN", "starting_structure": "a calculated one from the Alexandria database"}, "ground_state": {"method": "r²SCAN", "program": "our DFT code", "energy_above_hull_meV_per_atom": 0, "magnetic_order": "none"}, "notes_on_the_results": {"notes": ["Within 1.5 eV of the Fermi level the density of states, per eV and atom and averaged over about 0.1 eV, is highest (0.56) at +0.10 eV. It stays above half of that from −1.33 to +0.53 eV. Within 1.5 eV of the Fermi level it is lowest (0.13) at +1.15 eV."]}, "run_times": {"this_property": ["Our DFT code, r²SCAN single point with density of states (8 atoms, 400 k-points, 2,592-point k-mesh for the density of states): 31 s on 4 vCPUs (AMD EPYC)."]}}